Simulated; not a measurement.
{"formula": "C5H4N2O3S2", "space_group": "P-1", "property": "effective masses", "method": {"name": "r²SCAN+rVV10 without spin–orbit coupling or phonons, as the bare bands' conductivity masses, averaged over each edge's carriers at 300 K", "program": "The DFT code and BoltzTraP2 26.3.1", "known_error": "We have no test on crystals of molecules, whose masses depend strongly on the functional, and whose real carriers often hop as small polarons."}, "notes": ["A carrier's mass is the harmonic mean over directions.", "The distance to the next band is the least at one k-point, among the states within 0.1 eV of the edge.", "Coordinates of k are in the reciprocal axes of the conventional cell.", "The remaining notes are on the crystal's structure and ground state.", "In a crystal of molecules, the gap in r²SCAN+rVV10 was typically 35 to 45% narrower than by G₀W₀ in our tests."], "values": {"electron_mass_mₑ": 2.2, "electron_masses_by_direction_mₑ": {"at 19° from the normal to the ac plane": 1.6, "at 13° from [10−1]": 1.9, "at 26° from [1−11]": 5.1}, "electron_density_of_states_mass_mₑ": 2.6, "effective_density_of_conduction_states_at_300_K_per_cm3": 1.1e+20, "conduction_bottom_at": "zone-boundary point k = (0.5, 0, −0.5)", "distance_to_the_next_conduction_band_eV": 0.1, "hole_mass_mₑ": 1.9, "hole_masses_by_direction_mₑ": {"at 2° from a": 0.93, "at 10° from c": 2.3, "normal to the ac plane": 22}, "hole_density_of_states_mass_mₑ": 3.0, "effective_density_of_valence_states_at_300_K_per_cm3": 1.3e+20, "valence_top_at": "zone-boundary point k = (0, 0.5, −0.5)", "distance_to_the_next_valence_band_eV": 0.32}, "structure": {"cell": {"a": 5.737, "b": 7.32, "c": 8.914, "alpha": 103.13, "beta": 101.35, "gamma": 104.05}, "sites": [["C", "2i", 0.0037, 0.2694, 0.1409], ["C", "2i", 0.014, 0.5382, 0.7662], ["C", "2i", 0.1105, 0.6548, 0.2567], ["C", "2i", 0.2286, 0.3403, 0.5817], ["C", "2i", 0.3239, 0.7435, 0.1962], ["H", "2i", 0.1733, 0.1336, -0.008], ["H", "2i", 0.2862, 0.3961, 0.0558], ["H", "2i", 0.3728, 0.0296, 0.3332], ["H", "2i", 0.4323, -0.0015, 0.7912], ["O", "2i", 0.1469, 0.8832, 0.8542], ["O", "2i", 0.3561, 0.2884, 0.4965], ["O", "2i", 0.4052, 0.6432, 0.1], ["N", "2i", 0.1692, 0.2665, 0.0572], ["N", "2i", 0.4235, 0.9395, 0.25], ["S", "2i", 0.0025, 0.8253, 0.3698], ["S", "2i", 0.2551, 0.5857, 0.6754]], "relaxed_in": "r²SCAN+rVV10", "starting_structure": "a measured one from the Crystallography Open Database"}, "ground_state": {"method": "r²SCAN+rVV10", "program": "dft", "energy_above_hull_meV_per_atom": 160, "magnetic_order": "none"}, "notes_on_the_results": {"notes": ["The remaining notes are on the crystal's structure and ground state.", "Its volume ends 6% smaller than in the measured structure from which it began. The calculation leaves out thermal and zero-point expansion."]}, "run_times": {"this_property": ["r²SCAN+rVV10 single point with band energies, 5 runs (32 atoms, 36 k-points): from 10 s (bands at 298 k-points) to 19 s (bands at 320 k-points) on 16 vCPUs (AMD EPYC), summing to 70 s.", "BoltzTraP2, band interpolation and Boltzmann transport (32 atoms, 4 bands, 607 irreducible k-points): 6 s on 4 vCPUs (AMD EPYC).", "Together these used 19 vCPU-minutes."]}}